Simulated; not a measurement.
{"formula": "TlTiVF6", "space_group": "C2/c", "property": "effective masses", "method": {"name": "HSE06 without spin–orbit coupling or phonons, as the bare bands' conductivity masses, averaged over each edge's carriers at 300 K", "program": "dft"}, "notes": ["The masses are averaged over any magnetic domains, with the moments held in their order, which a real crystal may have lost at 300 K.", "Holes at 300 K, from the DFT code's levels in HSE06, without spin–orbit coupling, which isn't set up here for magnets. The sums are on a k-mesh of 288 points, which is filled where there are carriers. HSE06's levels were found at 204 distinct points, and give a gap of 2.81 eV.", "Spin–orbit coupling on its heavy atoms can change the masses markedly.", "The remaining notes are on the crystal's structure and ground state.", "The crystal's structure is within 0.1 Å of space group P-31c.", "In our tests on five chlorides and bromides, the gap in r²SCAN with a U was up to 1.5 eV too narrow. We have tested no fluoride, whose gap may be several eV too narrow.", "r²SCAN+U can choose the wrong magnetic order, or give one to a crystal that really has none.", "With a U, an order of the d orbitals can distort a crystal far more than it really does."], "caution": "Some of these results are doubtful; see the notes after them.", "structure": {"cell": {"a": 5.488, "b": 9.577, "c": 11.827, "beta": 90.19}, "sites": [["Tl", "4a", 0, 0, 0], ["Ti", "4e", 0, 0.3348, 0.25], ["V", "4e", 0, 0.6681, 0.25], ["F", "8f", 0.126, 0.4939, 0.1605], ["F", "8f", 0.1722, 0.1908, 0.1607], ["F", "8f", 0.1934, 0.184, 0.6579]], "relaxed_in": "r²SCAN+U (U = 1.4 eV on Ti and 1 eV on V)", "starting_structure": "a calculated one from the Alexandria database"}, "values": {"electron_mass_mₑ": "over 50", "electron_density_of_states_mass_mₑ": 31, "effective_density_of_conduction_states_at_300_K_per_cm3": 4.4e+21, "hole_mass_mₑ": "over 50", "hole_density_of_states_mass_mₑ": 31, "effective_density_of_valence_states_at_300_K_per_cm3": 4.4e+21}, "ground_state": {"method": "r²SCAN+U", "program": "dft", "energy_above_hull_meV_per_atom": 55, "magnetic_order": "antiferromagnetic"}, "notes_on_the_results": {"notes": ["Electrons at 300 K, from the DFT code's levels in HSE06, without spin–orbit coupling, which isn't set up here for magnets. The sums are on a k-mesh of 288 points, which is filled where there are carriers. HSE06's levels were found at 209 distinct points, and give a gap of 2.81 eV.", "Over all their valleys, the conductivity mass is 120 mₑ at 31° from c, 160 at 31° from the normal to the bc plane and 240 along b, with a harmonic mean of 160. The density-of-states mass is 31.1 mₑ, and so the complexity factor is 0.1, which is that mass over the conductivity mass's harmonic mean in all three directions, both unrounded, to the power 3/2. Somewhere among the calculated states within 0.1 eV of the edge, the band meets the next of its spin.", "A mass over 50 mₑ is only rough.", "The magnetic cell is twice as large as the crystal's primitive cell. That folds the bands, so the next band can be the same one, brought from another wavevector.", "Over all their valleys, the conductivity mass is 110 mₑ at 3° from a, 470 at 3° from the normal to the ab plane and over 1000 along b, with a harmonic mean of 250. The density-of-states mass is 31.5 mₑ, and so the complexity factor is 0.0, which is that mass over the conductivity mass's harmonic mean in all three directions, both unrounded, to the power 3/2. Somewhere among the calculated states within 0.1 eV of the edge, the band meets the next of its spin.", "Real carriers in bands so narrow often hop as small polarons, which are left out.", "The remaining notes are on the crystal's structure and ground state.", "The crystal's relaxation began in space group P-31c with 18 atoms in the primitive cell, and didn't keep that symmetry."], "on_the_method": {"known_error": "We have no test on magnets or on bands so narrow, and in our tests on 15 crystals without moments and with gaps over 1 eV, HSE06's electron masses were typically 10% from the measured ones, while holes' are less sure."}}, "run_times": {"this_property": ["HSE06 single point with band energies, 55 runs (36 atoms, 16 k-points, spin-polarised): from 9.4 min (bands at 3 k-points) to 27 min (bands at 8 k-points) on 32 vCPUs, summing to 14 h."]}}